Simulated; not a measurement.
{"formula": "YAl2", "space_group": "P6_3/mmc", "property": "plasma frequency and Fermi velocity", "method": {"name": "r²SCAN", "program": "The DFT code and BoltzTraP2 26.3.1", "known_error": "In our tests on 28 metals, its plasma frequencies missed the measured ones by 13% in the median and were mostly too high, most of all in the magnets Fe and FeSn, at 1.7 and 2.6 times the measured."}, "notes": ["BoltzTraP2 interpolated the bands from 488 irreducible k-points. The sums over the Fermi surface are at 300 K, without spin–orbit coupling. The plasma frequency is Drude's, unscreened. All electrons are taken to have one mean free path λ, which isn't calculated. Correlations that make electrons heavier are left out."], "structure": {"cell": {"a": 5.527, "c": 9.169}, "sites": [["Y", "4f", "1/3", "2/3", 0.0673], ["Al", "2a", 0, 0, 0], ["Al", "6h", 0.8298, 0.6596, 0.25]], "relaxed_in": "r²SCAN", "starting_structure": "a calculated one from the Alexandria database"}, "values": {"plasma_frequency_eV": 3.93, "rms_fermi_velocity_1e5_m_per_s": 4.54, "resistivity_times_mean_free_path_1e-16_ohm_m2": 15.8, "lowest_plasma_frequency_eV": 3.73, "highest_plasma_frequency_eV": 4.32, "resistivity_times_mean_free_path_along_best_axis_1e-16_ohm_m2": 14.0, "resistivity_times_mean_free_path_along_worst_axis_1e-16_ohm_m2": 17.0}, "ground_state": {"method": "r²SCAN", "program": "dft", "energy_above_hull_meV_per_atom": 16, "magnetic_order": "none"}, "notes_on_the_results": {"notes": ["The plasma frequency is 3.73 eV in the ab plane and 4.32 along c, with a root mean square of 3.93. On their own k-mesh, these sums have 0.58 states per eV and atom at the Fermi level.", "The resistivity times λ is 17.0 × 10⁻¹⁶ Ω m² in the ab plane and 14.0 along c, with a harmonic mean of 15.8.", "The remaining notes are on the crystal's structure and ground state.", "The crystal lies 16 meV per atom above another structure of this formula, one from the Materials Project in space group Fd-3m."]}, "run_times": {"this_property": ["r²SCAN single point with band energies (12 atoms, 245 k-points, bands at 36 k-points): 11 s on 4 vCPUs (AMD EPYC).", "r²SCAN single point with band energies, 6 runs (12 atoms, 245 k-points): from 6 s (bands at 76 k-points) to 11 s (bands at 488 k-points) on 16 vCPUs (AMD EPYC), summing to 51 s.", "BoltzTraP2, band interpolation and Boltzmann transport, 4 runs (12 atoms, 7 bands): from 3 s (36 irreducible k-points) to 6 s (488 irreducible k-points) on 4 vCPUs (AMD EPYC), summing to 17 s.", "Together these used 15 vCPU-minutes."]}}